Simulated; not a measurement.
{"formula": "La(OH)S", "space_group": "P2_1/m", "property": "spin–orbit splittings at the band edges", "method": {"name": "r²SCAN with spin–orbit coupling", "program": "dft", "known_error": "In our tests on 11 semiconductors with no atom heavier than tellurium, r²SCAN's split-off energies were typically 5% under the measured ones (in Carrier and Wei, arXiv:cond-mat/0403409), while its gaps are usually too narrow, and its spin splittings have had only one test against measurement (Sakano et al., arXiv:1205.3005)."}, "notes": ["The bands, and so the gap, were made self-consistent with spin–orbit coupling, with no atom moved.", "The crystal has an inversion, which with time reversal keeps every level twofold, so no band's spins are split.", "Coordinates of k are in the reciprocal axes of the conventional cell.", "The remaining notes are on the crystal's structure and ground state.", "The gap in r²SCAN is typically 20 to 30% too narrow, by our tests."], "values": {"r²SCAN_gap_without_the_coupling_eV": 3.1, "r²SCAN_gap_with_the_coupling_eV": 3.09, "valence_top_at": "zone-boundary point k = (0, 0, 0.5)", "conduction_bottom_at": "near k = (0, 0.33, 0)", "valence_spin_splitting_meV": 0, "valence_spin_splitting_coefficient_α_eV_Å": 0, "conduction_spin_splitting_meV": 0, "conduction_spin_splitting_coefficient_α_eV_Å": 0}, "structure": {"cell": {"a": 5.717, "b": 4.199, "c": 6.728, "beta": 113.66}, "sites": [["La", "2e", 0.1512, 0.25, 0.2872], ["O", "2e", 0.8163, 0.25, 0.9104], ["H", "2e", 0.6409, 0.25, 0.8965], ["S", "2e", 0.6962, 0.25, 0.3748]], "relaxed_in": "r²SCAN", "starting_structure": "a calculated one, made by putting other elements into a structure from the Materials Project or the Crystallography Open Database and relaxing it with the learned potential PET-OMat"}, "ground_state": {"method": "r²SCAN", "program": "dft", "energy_above_hull_meV_per_atom": 0, "magnetic_order": "none"}, "notes_on_the_results": {"notes": ["Without the coupling, neither edge is a threefold level that lies clear of the other bands, so no split-off energy is given."]}, "run_times": {"this_property": ["r²SCAN+SOC single point with band energies (8 atoms, 72 k-points, with a search for the band edges over many further k-points): 14 s on 16 vCPUs (Intel Xeon)."]}}